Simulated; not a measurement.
{"formula": "NpRu2Si2", "space_group": "I4/mmm", "property": "altermagnetism and spin splitting", "method": {"name": "r²SCAN", "program": "dft", "known_error": "Its classing of a given order agreed with a second analysis for all 137 antiferromagnets in our tests, so it is as sure as the calculated order and structure."}, "notes": ["These values belong to the calculated collinear order, which may well not be the real one, and another order would have others.", "The values leave out spin–orbit coupling.", "The remaining notes are on the crystal's structure and ground state.", "A partly filled 5f shell has several states in r²SCAN, and a calculation can end in one that is up to 0.1 eV per atom above the lowest, with another gap and another ranking of the magnetic orders. In our tests, r²SCAN's volumes for metals with moments on uranium, plutonium or americium ran from 6% too small to 15% too large.", "The moments on neptunium are the spins alone, without the orbital moment, which opposes the spin and is usually as large or larger. The real moments on neptunium, and their order, may be quite different, and in many such metals they vanish.", "DFT can miss strong correlation in the 5f bands of neptunium, so the real states at the Fermi level may be quite different.", "r²SCAN can give a metal moments that are too large, or that the real one lacks, and can choose the wrong order."], "values": {"is_altermagnet": false, "largest_spin_moment_within_a_sphere_μB": 3.62}, "measured": ["Measured: ordered moment 1.5 μB (for Np)."], "structure": {"cell": {"a": 4.18, "c": 9.624}, "sites": [["Np", "2a", 0, 0, 0], ["Ru", "4d", 0, 0.5, 0.25], ["Si", "4e", 0, 0, 0.3673]], "relaxed_in": "r²SCAN", "starting_structure": "a measured one from the Crystallography Open Database"}, "ground_state": {"method": "r²SCAN", "program": "dft", "energy_above_hull_meV_per_atom": 0, "magnetic_order": "antiferromagnetic"}, "notes_on_the_results": {"notes": ["In the calculated order, spins are opposed in all of the Np–Np pairs at 4.18 Å and in half at 5.65 Å. The real crystal's pattern can be another.", "It isn't an altermagnet, since a translation takes one spin's atoms to the other's, which makes the two spins' bands the same at every k-point. None of the orders that were searched is one."]}}